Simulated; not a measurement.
{"formula": "Nd3Tl", "space_group": "Pm-3m", "property": "Bader charges", "method": {"name": "r²SCAN, with Bader's analysis of the density", "program": "our DFT code", "known_error": "In our tests on ten compounds of lanthanides with 4f in the core, our DFT code's charge on the lanthanide was 0.03 to 0.08 e higher than VASP's, and no other element's differed by more."}, "notes": ["A Bader charge is not an oxidation state: in a salt it's usually smaller, and in an alloy it also counts how the atoms share the space.", "Our own script averages the atoms' charges, and gives any maximum of the density on a bond between two like atoms of a non-metal or metalloid to those atoms.", "Electrons between the atoms, as in an electride, count as an atom's unless the density has a maximum there.", "The values leave out spin–orbit coupling.", "The remaining notes are on the crystal's structure and ground state.", "Nd is calculated as trivalent, with its 4f electrons held in the core, so their moment and levels are left out. Its PAW file is pslibrary's, regenerated with an added f projector that was set by agreement with VASP.", "The ground state's values with spin–orbit coupling are our DFT code's without it, plus the changes that VASP finds in r²SCAN, since our DFT code can't add it with our PAW files that hold 4f electrons in the core."], "caution": "The crystal's structure or ground state is in some doubt; see the notes after the results.", "structure": {"cell": {"a": 4.988}, "sites": [["Nd", "3c", 0, 0.5, 0.5], ["Tl", "1a", 0, 0, 0]], "relaxed_in": "r²SCAN", "starting_structure": "a measured one from the Crystallography Open Database"}, "values": {"mean_charges_e": {"Nd": 0.63, "Tl": -1.9}, "mean_basin_volumes_Å3": {"Nd": 27.7, "Tl": 41.1}}, "ground_state": {"method": "r²SCAN", "program": "our DFT code", "energy_above_hull_meV_per_atom": 11, "magnetic_order_without_4f_moments": "ferromagnetic", "kind_of_order_is_decided_in_this_method": false}, "notes_on_the_results": {"notes": ["The remaining notes are on the crystal's structure and ground state.", "Only estimates put some other structures of this formula higher, so one may still be lower. They rest partly on a stored DFT result in VASP's r²SCAN, shifted by a fit to the scale of our DFT code's r²SCAN, and partly on a structure that a learned potential relaxed, and DFT didn't.", "The magnetic order is undecided, since the lowest states are too close to rank with confidence. DFT often gives a metal weak moments, outside its 4f shells, that the real one lacks, so this one's may not be real."]}, "run_times": {"this_property": ["Our DFT code, r²SCAN single point with Bader charges (4 atoms, 2,048 k-points, spin-polarised): 47 s on 4 vCPUs (AMD EPYC)."]}}